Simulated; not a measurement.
{"formula": "Nb2RhAu", "space_group": "P4/mmm", "property": "relaxed structure and formation energy", "method": {"name": "r²SCAN", "program": "our DFT code", "known_error": "On alloys and other crystals with few anions or none in our tests, it missed measured formation enthalpies by 0.05 eV per atom and volumes by 1.5% on average. Its competing phases and elements may have used any of our builds. Put on one zero, their energies agreed within 0.13 meV per atom in nine of ten, but about one magnetic run in fifty ended in another state."}, "notes": ["A learned potential took the relaxation's first steps, and DFT finished it. No distortion of lower symmetry was looked for, except any that an order of spins or orbitals brings, so the crystal may be unstable against one.", "The values with spin–orbit coupling rest on a further run, with no atom moved. All the others leave it out. In our tests on six compounds, our DFT code and VASP differed by 0.01 eV per atom on average in the coupling's effect on the formation energy.", "The hull is built from a list of measured and predicted phases of these elements, in the same method. Most of those were relaxed by a learned potential and then loosely by DFT, which in a few left the potential's cell as it was.", "In our tests the cohesive energies of 22 transition metals missed by 0.4 eV per atom on average, and a compound carries its elements' errors in proportion.", "The states at the Fermi level are averaged over about 0.1 eV.", "The formation energy is relative to bcc Nb, fcc Rh and fcc Au.", "Our list of phases has no other structure of this formula, so none was compared."], "values": {"formation_energy_eV_per_atom": -0.308, "energy_above_hull_meV_per_atom": 14, "cohesive_energy_eV_per_atom": 5.74, "band_gap_eV": 0.0, "states_at_fermi_level_per_eV_per_atom": 0.81, "unenhanced_sommerfeld_coefficient_mJ_per_K2_per_mol_of_atoms": 1.91, "density_g_per_cm3": 12.24, "volume_Å3_per_atom": 16.47, "magnetic_order": "none", "formation_energy_with_spin_orbit_eV_per_atom": -0.328, "band_gap_with_spin_orbit_eV": 0.0, "states_at_fermi_level_with_spin_orbit_per_eV_per_atom": 0.79, "dimensions_of_bonding": 3, "is_polar": false, "nearest_neighbours_Å": {"Nb–Rh": 2.77, "Au–Au": 2.83}, "neighbours": {"Nb": "4 Rh at 2.77 Å, 4 Nb at 2.83 Å and 4 Au at 2.97 Å [cuboctahedron]", "Rh": "8 Nb at 2.77 Å and 4 Rh at 2.83 Å [cuboctahedron]", "Au": "4 Au at 2.83 Å and 8 Nb at 2.97 Å [cuboctahedron]"}, "lowest_mixture_of_other_formulas": [{"formula": "Nb3Au2", "space_group": "I4/mmm", "share_of_atoms": 0.625, "formation_energy_eV_per_atom": -0.193, "structure_is_from": "the Materials Project"}, {"formula": "NbRh3", "space_group": "P6_3/mmc", "share_of_atoms": 0.25, "formation_energy_eV_per_atom": -0.582, "structure_is_from": "the Materials Project"}, {"formula": "NbRh", "space_group": "P4/mmm", "share_of_atoms": 0.125, "formation_energy_eV_per_atom": -0.452, "structure_is_from": "the Materials Project"}], "energy_above_that_mixture_meV_per_atom": 14}, "structure": {"cell": {"a": 2.831, "c": 8.22}, "sites": [["Nb", "2g", 0, 0, 0.2332], ["Rh", "1c", 0.5, 0.5, 0], ["Au", "1d", 0.5, 0.5, 0.5]], "relaxed_in": "r²SCAN", "before_relaxation": {"source": "a calculated one from the Alexandria database", "space_group": "P4/mmm", "cell": {"a": 2.852, "c": 8.295}, "sites": [["Nb", "2g", 0, 0, 0.2343], ["Rh", "1c", 0.5, 0.5, 0], ["Au", "1d", 0.5, 0.5, 0.5]]}}, "notes_on_the_results": {"notes": ["No lower state came from starting with parallel or opposed spins."]}, "run_times": {"relaxation_and_ground_state": ["The learned potential PET-MAD, first guess at the structure, which DFT may not use (4 atoms): 13 s on 4 vCPUs (AMD EPYC).", "Our DFT code, r²SCAN single point, 13 runs: from 5 s (4 atoms, 486 k-points, light settings) to 17 s (8 atoms, 324 k-points, spin-polarised, light settings) on 4 vCPUs (AMD EPYC), summing to 2.0 min.", "Our DFT code, r²SCAN relaxation (4 atoms, 588 k-points, 6 steps): 12 s on 4 vCPUs (AMD EPYC).", "Our DFT code, r²SCAN relaxation (4 atoms, 3,240 k-points, 6 steps): 11 s on 16 vCPUs (AMD EPYC).", "Our DFT code, r²SCAN single point with band energies (4 atoms, 726 k-points, bands at 288 k-points): 10 s on 4 vCPUs (AMD EPYC).", "Our DFT code, r²SCAN single point with density of states (4 atoms, 2,000 k-points): 15 s on 4 vCPUs (AMD EPYC).", "Our DFT code, r²SCAN+SOC single point with density of states (4 atoms, 2,000 k-points): 17 s on 16 vCPUs (AMD EPYC).", "Together these used 19 vCPU-minutes."]}}